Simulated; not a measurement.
{"material": "amorphous SiO₂/largely crystalline HfO₂ with an oxide layer of 75% Sr and 25% Ga", "family": "dipole layers between amorphous silica and largely crystalline hafnia", "design": {"dopant": "Sr", "codopant": "Ga", "share": 25}, "added_cations_1e14_per_cm2": {"Ga": 1.81, "Sr": 5.44}, "method": "Learned potentials made this structure. NEP89 quenched the two films, and PET-MAD relaxed them, and then, with every mass set to 25 u, melted the middle of the stack at 5000 K, held it at 3200 K for 4.5 ps, cooled it to 1400 K in 9 ps and then to 100 K, and relaxed it. r²SCAN at 500 eV (PAW, Γ point, dipole correction) then relaxed it for up to 12 steps, towards 0.12 eV/Å. Atoms tagged 0 stayed where the potentials put them, and those tagged 2 moved as one body. The undoped stacks' and crystalline oxides' values were calculated beforehand in the DFT code, with the same PAW files. A threshold shift is the vacuum step of a blank, which is the same stack with a layer of HfO₂, less this stack's.", "check_against_measurements": "This method missed its check: for six elements, differences between mean shifts were 0.32 V off, where 0.25 was allowed and predicting no change gives 0.44. That supports a large change's direction, and not its size. The other quantities are unchecked. No measured shift was compared for Ga. Measured with Sr alone, in other stacks: the most negative of five caps of unknown dose (Kirsch et al., Applied Physics Letters, 2008), whose shifts were 0.25 to 0.6 V in size (Sivasubramani et al., VLSI Symposium 2007).", "limits": "There is no silicon channel, gate metal or fixed charge, and the layer was put at the interface by hand. The potentials have no explicit long-range electrostatics. PET-MAD's energies favour large dipoles more than r²SCAN's do, so it probably exaggerates differences between layers. The slab's free faces can set its gap. The melt's height is fixed by an assumed volume for each oxide, which the added thickness mostly repeats.", "note": "This is one small glass. Its step scatters from glass to glass by 0.6 to 1.2 V, depending on the layer, so only the mean of many is a prediction. A state's shares are as the DFT code divides it among the atoms, and another division would give other shares.", "zero_of_the_shifts": "The blank only adds HfO₂ to HfO₂, which should shift nothing, yet its vacuum step lies 0.26 ± 0.05 V from that of the stack with no layer, for an unknown cause. So the zero of these shifts is unsure by about that much, and those from the blank were mostly more negative than the measured ones.", "threshold_shift_of_all_cells_V": {"mean": -0.777, "standard_error": 0.074, "cells": 128, "mean_from_the_stack_with_no_layer": -0.512}, "r2SCAN": {"vacuum_step_hafnia_less_silica_eV": -1.364, "slab_gap_eV": 4.104, "highest_filled_state_shares": {"Si": 0.01, "O": 0.92, "Hf": 0.03, "Sr": 0.03, "Ga": 0.0}, "lowest_empty_state_shares": {"Si": 0.0, "O": 0.39, "Hf": 0.61, "Sr": 0.0, "Ga": 0.0}, "threshold_shift_V": -0.041, "largest_force_left_eV_per_angstrom": 0.103, "dopants": {"Ga": {"effective_coordination_number": 4.81, "oxygen_bond_angstrom": 1.923, "share_of_its_oxygens_on_Si": 0.22, "share_of_its_oxygens_on_Hf": 0.78}, "Sr": {"effective_coordination_number": 5.45, "oxygen_bond_angstrom": 2.537, "share_of_its_oxygens_on_Si": 0.44, "share_of_its_oxygens_on_Hf": 0.56}}, "Si_O_Si_bridges": 44, "oxygens_on_one_Si": 8, "O_O_bonds": 0}, "structure_from_the_learned_potentials": {"cell_angstrom": [10.5, 10.5, 29.0], "elements": "Si O Si O O Si Si O Si O O O O Si O Si O O O O Si O Si O O Si Si Si O O O O Si O O Si O O O Si O O O Si O Si O O O O O O O Si Si O O O O O O O Si Si Si O Si O O Si O O O Hf O O O Hf Hf O Hf O O O O O O O O O O Hf O O O Hf O O O Hf O O O O O Hf O O O Hf O Hf O Hf Hf O Hf O O O O O Hf Hf O Hf Hf O O O Hf O Hf Hf O O Hf O O O Hf O Hf Hf Sr Ga O O Sr O O O O Sr O Sr Sr O O Sr Ga", "tags": "00001100011011111111101000011110101011010100110101001100111000000000110012211121221212212221111111212211222122122122121112221111221221122122211111111111111111111", "positions_angstrom": [[4.75, 7.036, 8.722], [2.42, 5.132, 5.976], [0.911, 1.338, 6.241], [9.968, 1.146, 5.472], [6.506, 4.2, 10.208], [7.254, 5.531, 9.455], [4.015, 5.354, 6.354], [6.361, 6.863, 8.932], [9.177, 10.267, 5.905], [10.134, 8.365, 9.666], [6.888, 2.735, 12.46], [8.077, 5.046, 8.075], [5.864, 1.534, 14.919], [3.918, 0.838, 10.67], [6.112, 7.396, 11.876], [9.605, 9.571, 10.588], [2.375, 4.105, 10.715], [8.19, 9.012, 11.166], [4.31, 0.923, 9.103], [2.097, 8.592, 9.901], [1.409, 4.624, 9.477], [4.184, 5.686, 7.963], [3.432, 8.433, 10.868], [8.884, 2.545, 8.187], [4.571, 6.675, 5.566], [6.017, 2.934, 6.329], [1.333, 4.062, 6.57], [6.222, 2.743, 10.99], [3.537, 8.004, 12.461], [4.947, 6.905, 14.301], [4.35, 9.777, 10.933], [9.097, 10.41, 7.545], [1.019, 3.725, 11.662], [2.568, 8.235, 5.585], [8.409, 1.793, 14.38], [8.727, 3.839, 7.214], [0.041, 9.984, 11.874], [6.777, 1.508, 10.005], [7.56, 3.459, 6.124], [7.739, 7.459, 11.696], [10.188, 4.301, 6.576], [5.868, 9.279, 13.678], [1.618, 2.688, 5.735], [0.97, 7.788, 8.938], [1.241, 6.208, 9.131], [1.147, 0.666, 12.248], [4.386, 8.223, 7.662], [0.562, 2.199, 12.161], [6.209, 0.022, 7.581], [9.571, 0.554, 9.904], [0.701, 8.116, 7.403], [10.209, 9.089, 5.385], [0.071, 4.116, 10.327], [6.983, 2.469, 14.098], [6.171, 10.5, 5.951], [0.667, 1.459, 7.841], [8.133, 6.275, 10.617], [4.692, 2.145, 11.309], [4.086, 7.153, 10.146], [5.818, 1.536, 5.49], [7.659, 10.104, 5.375], [1.819, 3.884, 8.091], [4.148, 8.184, 6.039], [5.887, 1.155, 8.691], [1.2, 8.951, 6.099], [4.926, 4.071, 5.936], [9.696, 1.158, 8.431], [5.078, 9.391, 5.45], [9.915, 10.45, 15.87], [5.157, 7.956, 13.102], [1.77, 10.483, 6.111], [5.759, 2.565, 7.9], [1.511, 7.758, 20.037], [4.344, 2.487, 23.201], [0.344, 9.491, 21.612], [6.813, 4.25, 19.964], [1.825, 2.5, 18.012], [0.232, 9.593, 19.529], [7.01, 7.737, 22.098], [2.71, 0.294, 16.155], [4.347, 5.986, 23.2], [3.201, 0.738, 23.622], [6.761, 0.75, 19.888], [5.643, 7.736, 23.57], [9.309, 3.104, 18.39], [0.346, 5.989, 21.612], [5.595, 9.49, 21.614], [8.762, 7.603, 16.353], [0.392, 4.237, 23.567], [8.12, 2.487, 21.809], [8.123, 5.988, 21.807], [0.323, 2.423, 19.421], [4.629, 1.694, 17.531], [4.242, 4.071, 19.243], [3.863, 6.177, 17.841], [7.884, 7.61, 18.143], [1.093, 4.528, 13.019], [1.328, 6.353, 17.97], [8.451, 4.238, 23.62], [0.168, 6.148, 19.559], [5.592, 2.489, 21.614], [3.203, 7.738, 23.622], [6.68, 3.009, 17.668], [6.797, 9.309, 17.798], [0.341, 2.486, 21.609], [9.596, 2.486, 23.197], [3.2, 4.238, 23.625], [6.675, 5.95, 17.906], [5.642, 4.236, 23.57], [9.599, 9.486, 23.2], [4.07, 9.35, 17.968], [9.596, 5.986, 23.197], [0.394, 0.738, 23.569], [1.146, 9.744, 15.543], [1.759, 4.238, 22.096], [2.873, 9.488, 21.81], [10.401, 6.3, 16.262], [5.595, 5.987, 21.613], [4.271, 7.675, 19.863], [6.78, 7.737, 19.962], [1.128, 4.333, 19.884], [8.453, 0.739, 23.624], [4.346, 9.488, 23.199], [7.009, 0.738, 22.099], [9.511, 7.993, 19.33], [5.285, 5.867, 19.426], [2.86, 7.79, 18.466], [4.243, 0.713, 19.746], [2.87, 2.488, 21.811], [2.874, 5.986, 21.81], [2.916, 0.699, 18.144], [5.643, 0.739, 23.571], [1.759, 0.737, 22.095], [2.713, 4.419, 17.54], [3.942, 3.994, 16.101], [8.121, 9.488, 21.816], [1.761, 7.738, 22.096], [1.598, 0.703, 19.943], [8.452, 7.735, 23.624], [0.394, 7.739, 23.568], [7.009, 4.238, 22.096], [9.213, 5.714, 18.232], [5.539, 9.518, 19.482], [5.476, 2.368, 19.383], [4.965, 9.991, 15.744], [7.874, 4.31, 18.36], [1.411, 4.775, 16.056], [1.453, 0.256, 13.763], [8.42, 9.765, 13.848], [9.371, 5.06, 15.272], [9.671, 0.653, 19.164], [2.377, 0.796, 11.184], [1.446, 9.398, 17.913], [0.03, 3.068, 14.736], [1.134, 7.71, 15.343], [7.242, 6.103, 14.872], [2.775, 5.851, 14.221], [6.604, 3.837, 14.894], [8.409, 7.375, 13.134], [8.205, 0.992, 17.341], [5.424, 2.939, 16.193]]}, "structure_after_r2SCAN": {"cell_angstrom": [10.5, 10.5, 29.0], "elements": "Si O Si O O Si Si O Si O O O O Si O Si O O O O Si O Si O O Si Si Si O O O O Si O O Si O O O Si O O O Si O Si O O O O O O O Si Si O O O O O O O Si Si Si O Si O O Si O O O Hf O O O Hf Hf O Hf O O O O O O O O O O Hf O O O Hf O O O Hf O O O O O Hf O O O Hf O Hf O Hf Hf O Hf O O O O O Hf Hf O Hf Hf O O O Hf O Hf Hf O O Hf O O O Hf O Hf Hf Sr Ga O O Sr O O O O Sr O Sr Sr O O Sr Ga", "tags": "00001100011011111111101000011110101011010100110101001100111000000000110012211121221212212221111111212211222122122122121112221111221221122122211111111111111111111", "positions_angstrom": [[4.75, 7.036, 8.722], [2.42, 5.132, 5.976], [0.911, 1.338, 6.241], [9.968, 1.146, 5.472], [6.49, 4.224, 10.162], [7.261, 5.544, 9.446], [4.015, 5.354, 6.354], [6.361, 6.863, 8.932], [9.177, 10.267, 5.905], [10.154, 8.379, 9.69], [6.949, 2.74, 12.35], [8.077, 5.046, 8.075], [5.87, 1.814, 14.839], [3.879, 0.91, 10.587], [6.134, 7.405, 11.955], [9.599, 9.595, 10.588], [2.367, 4.154, 10.72], [8.17, 9.038, 11.116], [4.294, 0.949, 9.034], [2.106, 8.616, 9.864], [1.41, 4.634, 9.465], [4.184, 5.686, 7.963], [3.439, 8.499, 10.818], [8.884, 2.545, 8.187], [4.571, 6.675, 5.566], [6.017, 2.934, 6.329], [1.333, 4.062, 6.57], [6.221, 2.766, 10.924], [3.566, 8.108, 12.415], [4.908, 7.341, 14.414], [4.323, 9.859, 10.891], [9.097, 10.41, 7.545], [0.996, 3.799, 11.653], [2.568, 8.235, 5.585], [8.409, 2.107, 14.446], [8.727, 3.839, 7.214], [0.024, 10.061, 11.873], [6.78, 1.499, 9.99], [7.56, 3.459, 6.124], [7.759, 7.498, 11.69], [10.188, 4.301, 6.576], [5.941, 9.539, 13.453], [1.618, 2.688, 5.735], [0.97, 7.788, 8.938], [1.249, 6.217, 9.123], [1.177, 0.742, 12.146], [4.386, 8.223, 7.662], [0.589, 2.274, 12.179], [6.209, 0.022, 7.581], [9.564, 0.573, 9.903], [0.701, 8.116, 7.403], [10.209, 9.089, 5.385], [0.061, 4.138, 10.297], [6.992, 2.696, 13.99], [6.171, 10.5, 5.951], [0.667, 1.459, 7.841], [8.12, 6.293, 10.622], [4.678, 2.2, 11.234], [4.106, 7.194, 10.15], [5.818, 1.536, 5.49], [7.659, 10.104, 5.375], [1.819, 3.884, 8.091], [4.148, 8.184, 6.039], [5.887, 1.155, 8.691], [1.2, 8.951, 6.099], [4.926, 4.071, 5.936], [9.696, 1.158, 8.431], [5.078, 9.391, 5.45], [10.051, 10.846, 15.669], [5.18, 8.178, 13.064], [1.77, 10.483, 6.111], [5.759, 2.565, 7.9], [1.578, 8.228, 19.796], [4.42, 2.965, 22.948], [0.42, 9.968, 21.359], [6.896, 4.73, 19.702], [1.854, 2.944, 17.76], [0.293, 10.068, 19.281], [7.086, 8.214, 21.845], [2.78, 0.739, 15.955], [4.423, 6.463, 22.946], [3.277, 1.215, 23.369], [6.84, 1.224, 19.629], [5.719, 8.213, 23.317], [9.377, 3.583, 18.127], [0.422, 6.467, 21.359], [5.67, 9.967, 21.361], [8.788, 8.049, 16.078], [0.467, 4.714, 23.314], [8.196, 2.964, 21.556], [8.198, 6.465, 21.554], [0.373, 2.887, 19.168], [4.648, 2.19, 17.349], [4.301, 4.536, 19.053], [3.907, 6.61, 17.642], [7.938, 8.089, 17.893], [1.029, 4.679, 12.965], [1.366, 6.824, 17.733], [8.526, 4.715, 23.367], [0.23, 6.634, 19.325], [5.668, 2.966, 21.36], [3.278, 8.216, 23.368], [6.713, 3.488, 17.411], [6.847, 9.775, 17.534], [0.417, 2.964, 21.356], [9.672, 2.964, 22.944], [3.276, 4.715, 23.372], [6.724, 6.429, 17.631], [5.718, 4.714, 23.317], [9.675, 9.964, 22.947], [4.125, 9.813, 17.763], [9.671, 6.464, 22.944], [0.47, 1.216, 23.316], [1.252, 10.057, 15.427], [1.835, 4.715, 21.843], [2.948, 9.966, 21.557], [10.4, 6.654, 16.082], [5.671, 6.464, 21.36], [4.345, 8.136, 19.637], [6.857, 8.203, 19.705], [1.204, 4.807, 19.61], [8.529, 1.217, 23.372], [4.422, 9.965, 22.946], [7.085, 1.215, 21.846], [9.58, 8.479, 19.053], [5.356, 6.33, 19.181], [2.937, 8.238, 18.248], [4.314, 1.173, 19.535], [2.946, 2.966, 21.558], [2.949, 6.464, 21.557], [2.984, 1.164, 17.92], [5.718, 1.216, 23.318], [1.835, 1.214, 21.842], [2.736, 4.865, 17.365], [3.936, 4.434, 15.899], [8.197, 9.965, 21.563], [1.837, 8.215, 21.843], [1.66, 1.168, 19.696], [8.528, 8.212, 23.371], [0.469, 8.216, 23.315], [7.084, 4.715, 21.843], [9.243, 6.197, 18.044], [5.607, 10.002, 19.238], [5.545, 2.846, 19.152], [4.967, 10.256, 15.494], [7.934, 4.771, 18.068], [1.406, 5.17, 15.894], [1.704, 0.281, 13.573], [8.511, 9.832, 13.867], [9.28, 5.309, 15.335], [9.75, 1.12, 18.862], [2.308, 0.889, 10.976], [1.511, 9.812, 17.672], [0.028, 3.35, 14.78], [1.153, 8.039, 15.149], [7.17, 6.361, 14.852], [2.792, 6.096, 14.058], [6.499, 4.138, 14.571], [8.486, 7.462, 13.101], [8.225, 1.451, 17.052], [5.392, 3.331, 15.97]]}, "run_times": ["melt and quench of 2 cells with the learned potential PET-MAD, 64 runs (161 atoms): 2,079 to 7,228 s each on 4 vCPUs (AMD EPYC, Intel Xeon).", "r²SCAN relaxation, 128 runs (161 atoms): 100 to 903 s each on 16 vCPUs (AMD EPYC, Intel Xeon).", "HSE06 single point, 4 runs (161 atoms): 386 to 603 s each on 16 vCPUs (AMD EPYC)."]}